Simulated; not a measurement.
{"material": "P2₁3 RhSi(100) on Fd-3m MgCu₂(100)", "family": "joints between two conductors", "design": {"substrate": "MgCu2", "film": "RhSi", "fit": 1}, "method": "One abrupt interface between two stoichiometric slabs in vacuum, at 0 K, with the film strained to the substrate. Indices are on the axes of each space group's standard setting. Each crystal was relaxed beforehand in r²SCAN+rVV10 in VASP. The learned potential PET-MAD ranked its faces and endings, and with D3 chose the arrangement, and but for magnetic metals and some other magnets set the film's thinning and inner displacements and each slab's far face, which DFT holds as they are. r²SCAN+rVV10 in our DFT code (PAW, 480 eV, dipole correction) relaxed up to 6 Å on each side of the interface, and the same atoms of each slab alone, for up to three pairs of endings. The values are those of the pair with the highest work of separation less the cost of its two cuts, which is the potential's less what the bare slabs gain in DFT.", "check_against_measurements": {"summary": "The works were compared with published values for 30 pairs. The 6 pairs of solid elements, whose values rest on estimated surface energies, were 0.27 J/m² off (root mean square), but the 24 of a metal on a carbide, nitride or boride, mostly measured as liquid drops and then raised by 28% (the median by which the solid metals' calculated surface energies exceed their liquids' measured surface tensions), were 1.3 J/m² too high on average, and their differences hardly beat predicting none (1.15 against 1.26 J/m²). The work functions of 41 faces, nearly all of elements, were 0.31 eV off, and 0.11 eV too low on average. Works between other compounds, and the distance, are unchecked. About a fifth of the library was added after this comparison: most of its magnets, ordered alloys and semimetals, every crystal of over 24 atoms, and those with Pr, Nd or a noble gas.", "properties": {"work of separation": {"bar": "missed, with an error in a change of 1.18 J/m², against a bar of 0.45 and 1.44 for predicting no change", "least_change_taken_as_resolved": "1.45 J/m²"}, "contact potential": {"bar": "missed, with an error in a change of 0.41 eV, against a bar of 0.30 and 0.82 for predicting no change", "least_change_taken_as_resolved": "0.45 eV"}}}, "warnings": ["Nothing tests how far the two crystals would react in time, or whether this interface could be grown. Other faces, endings or oxygen contents can give very different values."], "substrate": {"formula": "MgCu2", "space_group": "Fd-3m", "lattice_lengths_A": [6.94, 6.94, 6.94], "face": "(100)", "cells_in_the_ending": 1, "outer_planes_before_relaxing": "Cu₂, Mg at 0.9 Å, Cu₂ at 1.7 Å, Mg at 2.6 Å", "on_the_relaxed_bare_face": "each element's outermost atom lies at a depth of 0.0 Å for Cu and 0.6 Å for Mg", "bare_work_function_eV": 4.29}, "film": {"formula": "RhSi", "space_group": "P2_13", "lattice_lengths_A": [4.678, 4.678, 4.678], "face": "(100)", "cells_in_the_ending": 1, "outer_planes_before_relaxing": "RhSi, RhSi at 0.9 Å, RhSi at 2.3 Å", "on_the_relaxed_bare_face": "each element's outermost atom lies at a depth of 0.0 Å for Si and 0.0 Å for Rh", "note": "The lattice lengths are the unstrained crystal's, and the bare levels the strained film's.", "bare_work_function_eV": 4.66}, "fit": "1 cell of RhSi(100) on 1 of MgCu₂(100), with [001] along [011], in 24.1 Å² and 41 atoms; the film is strained by +4.9% and +4.9% in the plane and −3.0% along its normal", "values": {"work_of_separation_J_per_m2": 3.35, "shortest_distance_across_A": 2.32, "contact_potential_eV": 0.37}, "standard_errors": {}, "definitions": {"work_of_separation_J_per_m2": "The energy to part the interface into two relaxed slabs, with the film still strained.", "shortest_distance_across_A": "The shortest distance between an atom of the substrate and one of the film.", "contact_potential_eV": "The film's work function less the substrate's, on the bare faces that join."}, "search": ["the learned potential PET-MAD, with D3's dispersion, relaxed 32 placings of 2 pairs of endings, and has a work of separation of 3.79 J/m² for this one", "MgCu₂ ends, before relaxing and in one cell of its face, in Cu₂, Mg at 0.9 Å, Cu₂ at 1.7 Å, Mg at 2.6 Å", "RhSi ends, before relaxing and in one cell of its face, in RhSi, RhSi at 0.9 Å, RhSi at 2.3 Å", "RhSi is chiral, and the search may have laid it in either hand"], "other_endings": ["in the same DFT with MgCu₂ ending in Mg, Cu₂ at 0.9 Å, Mg at 1.7 Å, Cu₂ at 2.6 Å, which ranks 0.29 J/m² behind: contact potential +0.93 eV and work of separation 3.06 J/m², with a bare work function of 3.73 eV for MgCu₂ and Si–Cu nearest across (its joined cell's furthest atom, of Rh, moved 0.37 Å)"], "bonding": "shortest distance across 2.32 Å (Si–Cu, the film's atom first); contacts within 1.17 times their covalent radii and 0.7 Å of both atoms' shortest: Si–Cu 16.6 per nm² at 2.32–2.43 Å, Si–Mg 4.2 per nm² at 2.61 Å, Rh–Cu 20.8 per nm² at 2.78–3.03 Å, Rh–Mg 12.5 per nm² at 3.14–3.23 Å", "structure": {"cell_A": [[4.907, 0.0, 0.0], [0.0, 4.907, 0.0], [0.0, 0.0, 35.84]], "symbols": "Mg Cu Cu Mg Cu Cu Mg Cu Cu Mg Cu Cu Mg Cu Cu Mg Cu Cu Mg Cu Cu Rh Si Si Rh Rh Si Si Rh Rh Si Si Rh Rh Si Si Rh Rh Si Si Rh", "substrate_atoms": 21, "positions_from_the_learned_potential_A": [[2.45, 4.9, 6.94], [0.0, 3.66, 7.7], [0.0, 1.24, 7.7], [2.45, 2.45, 8.58], [3.68, 4.9, 9.4], [1.22, 4.9, 9.41], [4.9, 2.45, 10.28], [2.45, 1.22, 11.13], [2.45, 3.68, 11.13], [4.91, 4.91, 12.0], [1.23, 2.45, 12.84], [3.68, 2.45, 12.84], [2.45, 0.0, 13.71], [0.0, 3.68, 14.55], [0.0, 1.23, 14.56], [2.42, 2.45, 15.41], [3.69, 4.91, 16.27], [1.22, 4.91, 16.29], [4.8, 2.45, 17.11], [2.47, 1.22, 18.0], [2.49, 3.66, 17.97], [3.51, 2.36, 28.87], [2.69, 0.07, 28.9], [1.03, 2.33, 28.28], [0.16, 4.85, 28.12], [2.51, 3.89, 26.79], [3.54, 1.4, 26.77], [0.24, 3.95, 25.94], [1.25, 1.38, 25.84], [3.74, 2.47, 24.65], [2.68, 4.78, 24.55], [1.06, 2.32, 23.69], [4.91, 0.03, 23.59], [2.45, 3.8, 22.42], [3.52, 1.53, 22.34], [0.22, 4.01, 21.4], [1.29, 1.34, 21.41], [3.71, 2.48, 20.18], [2.79, 4.84, 20.02], [1.1, 2.51, 19.42], [0.17, 4.86, 19.1]], "relaxed_positions_A": [[2.45, 4.9, 6.94], [0.0, 3.66, 7.7], [0.0, 1.24, 7.7], [2.45, 2.45, 8.58], [3.68, 4.9, 9.4], [1.22, 4.9, 9.41], [4.9, 2.45, 10.28], [2.45, 1.22, 11.13], [2.45, 3.68, 11.13], [4.91, 4.91, 12.0], [1.23, 2.45, 12.84], [3.68, 2.45, 12.84], [2.45, -0.0, 13.74], [0.0, 3.68, 14.58], [-0.0, 1.22, 14.58], [2.41, 2.45, 15.46], [3.69, 4.9, 16.3], [1.21, 4.9, 16.34], [4.8, 2.45, 17.21], [2.46, 1.21, 18.03], [2.49, 3.67, 18.01], [3.48, 2.35, 28.91], [2.67, 0.06, 28.95], [1.0, 2.32, 28.33], [0.14, 4.85, 28.16], [2.49, 3.89, 26.83], [3.52, 1.4, 26.82], [0.22, 3.94, 25.99], [1.22, 1.37, 25.89], [3.72, 2.47, 24.7], [2.66, 4.78, 24.6], [1.07, 2.37, 23.75], [4.95, -0.02, 23.69], [2.52, 3.85, 22.43], [3.55, 1.52, 22.38], [0.23, 4.01, 21.47], [1.24, 1.39, 21.52], [3.71, 2.46, 20.2], [2.79, 4.85, 20.08], [1.15, 2.5, 19.49], [0.23, 4.85, 19.21]], "largest_force_eV_per_A": 0.015}, "run_times": ["structure search with the learned potential PET-MAD and D3 (41 atoms): 163 s on 16 vCPUs (AMD EPYC).", "r²SCAN+rVV10 relaxation of a slab in our DFT code, 5 runs (20 to 41 atoms): 40 to 98 s each on 16 vCPUs (Intel Xeon).", "r²SCAN+rVV10 single point of a slab in our DFT code, 5 runs (20 to 41 atoms): 33 to 131 s each on 16 vCPUs (Intel Xeon)."]}